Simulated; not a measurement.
{"formula": "Hf3Zr2NbN6", "space_group": "C2/m", "property": "relaxed structure and formation energy", "method": {"name": "r²SCAN", "program": "dft", "known_error": "On compounds other than oxides and halides in our tests, it missed measured formation enthalpies by 0.06 eV per atom and volumes by 1.6% on average. Its competing phases and elements may have used any of our builds. Put on one zero, their energies agreed within 0.13 meV per atom in nine of ten, but about one magnetic run in fifty ended in another state."}, "notes": ["A learned potential took the relaxation's first steps, and DFT finished it. No distortion of lower symmetry was looked for, except any that an order of spins or orbitals brings, so the crystal may be unstable against one.", "The values with spin–orbit coupling rest on a further run, with no atom moved. All the others leave it out.", "The hull is built from a list of measured and predicted phases of these elements, in the same method. Most of those were relaxed by a learned potential and then loosely by DFT, which in a few left the potential's cell as it was.", "In our tests the cohesive energies of 22 transition metals missed by 0.4 eV per atom on average, and a compound carries its elements' errors in proportion.", "The states at the Fermi level are averaged over about 0.1 eV.", "A label such as Hf1 counts that element's sites, in the structure's order.", "The formation energy is relative to hcp Hf, ω-Zr (lower in r²SCAN than its usual form), bcc Nb and N₂ molecules.", "Our list of phases has no other structure of this formula, so none was compared."], "structure": {"cell": {"a": 5.542, "b": 9.587, "c": 5.565, "beta": 109.22}, "sites": [["Hf", "2a", 0, 0, 0], ["Hf", "4g", 0, 0.3361, 0], ["Zr", "4h", 0, 0.1661, 0.5], ["Nb", "2d", 0, 0.5, 0.5], ["N", "4i", 0.2505, 0, 0.7619], ["N", "8j", 0.2441, 0.169, 0.238]], "relaxed_in": "r²SCAN", "before_relaxation": {"source": "a calculated one from the Alexandria database", "space_group": "C2/m", "cell": {"a": 5.563, "b": 9.626, "c": 5.601, "beta": 109.33}, "sites": [["Hf", "2a", 0, 0, 0], ["Hf", "4g", 0, 0.3352, 0], ["Zr", "4h", 0, 0.1665, 0.5], ["Nb", "2d", 0, 0.5, 0.5], ["N", "4i", 0.2526, 0, 0.7636], ["N", "8j", 0.2444, 0.1678, 0.2365]]}}, "values": {"formation_energy_eV_per_atom": -1.796, "energy_above_hull_meV_per_atom": 60, "cohesive_energy_eV_per_atom": 7.27, "band_gap_eV": 0.0, "states_at_fermi_level_per_eV_per_atom": 0.28, "unenhanced_sommerfeld_coefficient_mJ_per_K2_per_mol_of_atoms": 0.66, "density_g_per_cm3": 10.64, "volume_Å3_per_atom": 11.63, "magnetic_order": "none", "formation_energy_with_spin_orbit_eV_per_atom": -1.794, "band_gap_with_spin_orbit_eV": 0.0, "states_at_fermi_level_with_spin_orbit_per_eV_per_atom": 0.28, "dimensions_of_bonding": 3, "is_polar": false, "nearest_neighbours_Å": {"Hf–N": 2.21, "Zr–N": 2.29, "Nb–N": 2.32}, "neighbours": {"Hf1": "6 N (2 at 2.21 and 4 at 2.24 Å), 6 Hf (4 at 3.19 and 2 at 3.22 Å), 4 Zr at 3.21 Å and 2 Nb at 3.22 Å [HfN₆ octahedron]", "Hf2": "6 N (2 at 2.22, 2 at 2.23 and 2 at 2.24 Å), 6 Hf at 3.14 to 3.23 Å, 2 Nb at 3.20 Å and 4 Zr (2 at 3.22 and 2 at 3.23 Å) [HfN₆ octahedron]", "Zr": "6 N (4 at 2.29 and 2 at 2.30 Å), 3 Zr (1 at 3.18 and 2 at 3.20 Å), 3 Nb at 3.20 Å and 6 Hf (2 at 3.21, 2 at 3.22 and 2 at 3.23 Å) [ZrN₆ octahedron]", "Nb": "6 N at 2.32 Å, 6 Hf (4 at 3.20 and 2 at 3.22 Å) and 6 Zr at 3.20 Å [NbN₆ octahedron]", "N1": "3 Hf (1 at 2.21 and 2 at 2.22 Å), 2 Zr at 2.29 Å and 1 Nb at 2.32 Å", "N2": "3 Hf (1 at 2.23 and 2 at 2.24 Å), 2 Zr at 2.29 and 2.30 Å and 1 Nb at 2.32 Å"}, "lowest_mixture_of_other_formulas": [{"formula": "HfZrN2", "space_group": "P6_3/mmc", "share_of_atoms": 0.667, "formation_energy_eV_per_atom": -1.97, "structure_is_from": "Alexandria"}, {"formula": "HfN", "space_group": "P6_3/mmc", "share_of_atoms": 0.167, "formation_energy_eV_per_atom": -1.918, "structure_is_from": "OQMD"}, {"formula": "NbN", "space_group": "P-62m", "share_of_atoms": 0.167, "formation_energy_eV_per_atom": -1.338, "structure_is_by_analogy": true}], "energy_above_that_mixture_meV_per_atom": 60}, "notes_on_the_results": {"notes": ["Through its 6 N, each Hf shares edges with 6 Hf, 4 Zr and 2 Nb, and corners with 4 Zr and 2 Nb. Through its 6 N, Zr shares edges with 6 Hf, 3 Zr and 3 Nb, and corners with 6 Hf. Through its 6 N, Nb shares edges with 6 Hf and 6 Zr, and corners with 6 Hf.", "The HfN in the mixture lies 39 meV per atom below a measured form, which is in space group Fm-3m (COD 1539063).", "No lower state came from starting with parallel or opposed spins."]}, "run_times": {"relaxation_and_ground_state": ["The learned potential PET-MAD, first guess at the structure, which DFT may not use (12 atoms): 16 s on 4 vCPUs (AMD EPYC).", "r²SCAN single point, 5 runs (12 atoms): from 16 s (252 k-points, light settings) to 19 s (294 k-points, light settings) on 4 vCPUs (AMD EPYC), summing to 89 s.", "r²SCAN single point, 8 runs: from 9 s (12 atoms, 252 k-points, spin-polarised, light settings) to 36 s (24 atoms, 144 k-points, spin-polarised, light settings) on 16 vCPUs (AMD EPYC), summing to 2.6 min.", "r²SCAN relaxation, 2 runs (12 atoms): 14 s (256 k-points, 5 steps) and 23 s (648 k-points, 4 steps) on 16 vCPUs (AMD EPYC).", "r²SCAN single point with band energies (12 atoms, 288 k-points, bands at 452 k-points): 21 s on 16 vCPUs (AMD EPYC).", "r²SCAN single point with density of states (12 atoms, 135 k-points, 1,080-point k-mesh for the density of states): 14 s on 16 vCPUs (AMD EPYC).", "r²SCAN+SOC single point with density of states (12 atoms, 135 k-points, 1,080-point k-mesh for the density of states): 45 s on 16 vCPUs (AMD EPYC).", "Together these used 80 vCPU-minutes."]}}